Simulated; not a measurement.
{"formula": "EuRu4Sb12", "space_group": "Im-3", "property": "relaxed structure and ground state", "method": {"name": "B3LYP", "program": "dft", "in_general": "The crystal is relaxed with density functional theory in a plane-wave PAW code, using B3LYP, a hybrid functional that was fitted to molecules, with a fifth of exact exchange, with spin. DFT starts from a learned potential's guess (PET-MAD or PET-OMat) where that lies near the starting structure, and from the starting structure too where the guess goes far. A few collinear magnetic orders are tried wherever a moment survives, and the relaxation keeps the starting symmetry unless such an order lowers it. All this is at 0 K, for perfectly ordered crystals, without zero-point energy, spin–orbit coupling, a Hubbard U or long-range dispersion forces. Here r²SCAN relaxes each crystal first and searches its magnetic orders. B3LYP then relaxes it again on a coarser k-mesh, and its energy is corrected to the usual mesh by the change that r²SCAN shows between the two. In HSE06, where we tested it, that leaves an error of about 2 meV per atom in an insulator, and up to 20 in a metal. Where both functionals give a crystal no moments and a gap of over 0.15 eV, and r²SCAN shows that the coarser mesh displaces its structure, that is corrected in the same way."}, "notes": ["Eu's 4f electrons are in the valence. Functionals often place such levels poorly, and we haven't tested B3LYP on them.", "B3LYP began from r²SCAN's result, and ran on a coarser k-mesh. Its energy is corrected to the usual mesh by the change that r²SCAN shows between the two, which in a metal leaves it uncertain by 5 to 20 meV per atom."], "caution": "Some of these results are doubtful; see the notes after them.", "values": {"volume_Å3_per_atom": 24.89, "density_g_per_cm3": 7.92, "band_gap_eV": 0.0, "magnetic_order": "ferromagnetic", "net_spin_moment_μB_per_formula_unit": 7.0, "largest_atomic_spin_moment_μB": 6.97}, "structure": {"cell": {"a": 9.458}, "sites": [["Eu", "2a", 0, 0, 0], ["Ru", "8c", 0.25, 0.25, 0.25], ["Sb", "24g", 0, 0.1578, 0.3433]], "relaxed_in": "B3LYP", "starting_structure": "a calculated one from the Materials Project", "before_relaxation": {"space_group": "Im-3", "cell": {"a": 9.341}, "sites": [["Eu", "2a", 0, 0, 0], ["Ru", "8c", 0.25, 0.25, 0.25], ["Sb", "24g", 0, 0.1584, 0.3419]]}}, "notes_on_the_results": {"notes": ["Relaxed EuRu₄Sb₁₂: space group Im-3, 17 atoms in the primitive cell, 24.89 Å³ per atom, 7.92 g/cm³", "Neighbours: Eu has 12 Sb at 3.57 Å. Ru has 6 Sb at 2.67 Å [octahedron, angles 84 to 96°]. Sb has 2 Ru at 2.67 Å (125° apart), 2 Sb at 2.96 and 2.99 Å and 1 Eu at 3.57 Å [4 more Sb at 3.56 Å].", "Elemental Sb couldn't be calculated in B3LYP, so there is no formation energy.", "Magnetism: undecided, since B3LYP can't rank its best parallel and opposed orders. The results here are for the one that is ferromagnetic, with a net moment of 7.00 μB per formula unit (μ₀M = 0.193 T). The moments within atomic spheres, whose radii are about 0.4 of each atom's shortest bond and so grow with it, are Eu 6.97 μB. r²SCAN searched the magnetic orders from three collinear starts, and its best with opposed spins was then relaxed in B3LYP too. In B3LYP that lies 11.8 meV per Eu above parallel spins, give or take 340 on these k-meshes, which is too little to rank them. In r²SCAN itself, the best order with opposed spins lies 3.8 meV per Eu above parallel spins.", "r²SCAN had relaxed the crystal to 23.97 Å³ per atom.", "Band gap (B3LYP): none, so it is a metal. The run keeps the crystal's symmetry, so it would miss a gap that needs orbitals or charges to order."]}, "run_times": {"this_calculation": ["r²SCAN single point, 5 runs (spin-polarised): from 9 s (17 atoms, 2×2×2 k-mesh) to 72 s (17 atoms, 108 k-points, light settings) on 4 vCPUs (Intel Xeon), summing to 3.4 min.", "r²SCAN single point, 7 runs (spin-polarised): from 8 s (17 atoms, 128 k-points, light settings) to 58 s (34 atoms, 64 k-points, light settings) on 16 vCPUs, summing to 3.4 min.", "r²SCAN relaxation (17 atoms, 5×5×5 k-mesh, spin-polarised, 5 steps): 17 s on 16 vCPUs (AMD EPYC).", "B3LYP single point, 2 runs (17 atoms, 2×2×2 k-mesh, spin-polarised): 85 s to 2.5 min each on 16 vCPUs.", "B3LYP single point (34 atoms, 4 k-points, spin-polarised): 4.6 min on 32 vCPUs (AMD EPYC).", "PBEsol+U single point, 4 runs (spin-polarised): from 9 s (17 atoms, 2×2×2 k-mesh) to 25 s (34 atoms, 4 k-points) on 4 vCPUs (Intel Xeon), summing to 62 s.", "PBEsol+U search for the lowest filling of the orbitals, 2 runs (spin-polarised, light settings): 18 s (17 atoms, 2×2×2 k-mesh) and 57 s (34 atoms, 4 k-points) on 4 vCPUs (Intel Xeon).", "B3LYP single point (34 atoms, 4 k-points, spin-polarised): 34 s on 32 vCPUs (AMD EPYC).", "B3LYP relaxation (34 atoms, 4 k-points, spin-polarised, 5 steps): 66 s on 32 vCPUs (AMD EPYC).", "B3LYP relaxation (17 atoms, 2×2×2 k-mesh, spin-polarised, 5 steps): 6.2 min on 16 vCPUs (Intel Xeon).", "Together these used 7.4 vCPU-hours."]}}